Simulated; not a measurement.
{"formula": "Na2PaIrO6", "space_group": "C2/m", "property": "band gap", "method": {"name": "HSE06, without phonons or spin–orbit coupling", "program": "dft", "known_error": "In our one test on a magnet of a 4d or 5d metal HSE06's gap was about 2 eV wider than the measured one, and in 44 magnetic insulators of 3d metals it missed by 0.7 eV on average."}, "notes": ["Whether the gap is direct is judged in the zone of the magnetic cell, which is twice as large as the crystal's primitive cell and folds its bands.", "Spin–orbit coupling, which is left out, may narrow this gap, as it does those of UO₃'s forms by 0.4 to 1.0 eV (Wei et al., 2025).", "Without it, HSE06's gaps for four of those are 0.3 to 1.3 eV wider than the measured ones.", "HSE06 with spin–orbit coupling isn't set up here for magnets.", "An atomic sphere holds only a third to three quarters of a 4d or 5d ion's spin.", "The remaining notes are on the crystal's structure and ground state.", "Few compounds of Pa have been made, so a missing competing phase is likelier than usual.", "Without a U, r²SCAN can turn an insulating oxide or halide with moments into a metal.", "The magnetic orders were compared without spin–orbit coupling, which is strong on Ir, and can change which is lowest.", "r²SCAN can give a metal moments that are too large, or that the real one lacks, and can choose the wrong order."], "caution": "Some of these results are doubtful; see the notes after them.", "structure": {"cell": {"a": 9.682, "b": 5.754, "c": 5.64, "beta": 124.79}, "sites": [["Na", "4i", 0.2499, 0, 0.7287], ["Pa", "2a", 0, 0, 0], ["Ir", "2d", 0, 0.5, 0.5], ["O", "4i", 0.2671, 0, 0.1713], ["O", "8j", 0.0505, 0.2598, 0.3133]], "relaxed_in": "r²SCAN", "starting_structure": "a calculated one from the Alexandria database"}, "values": {"band_gap_eV": 0.93, "gap_type": "indirect", "least_direct_gap_eV": 1.16, "band_gap_with_spin_orbit_eV": null, "sizes_of_the_largest_moments_within_atomic_spheres_μB": {"Ir": 0.9, "O": 0.14}}, "ground_state": {"method": "r²SCAN", "program": "dft", "energy_above_hull_meV_per_atom": 56, "band_gap_eV": 0.0, "band_gap_with_spin_orbit_eV": 0.0, "magnetic_order": "antiferromagnetic", "kind_of_order_is_decided_in_this_method": false}, "notes_on_the_results": {"notes": ["HSE06 can hold up moments and open a false gap in a compound of a 4d or 5d metal that is really a metal, as many ruthenates and molybdates are.", "The structure was relaxed as a metal's, since r²SCAN leaves it no gap.", "The remaining notes are on the crystal's structure and ground state.", "The crystal's relaxation began in space group R-3 with 10 atoms in the primitive cell, and didn't keep that symmetry.", "The magnetic order is undecided, since the lowest states are too close to rank with confidence.", "Against the structure on which the magnetic orders were first compared, the lowest one's relaxation strains the crystal by up to 1.5% and shifts atoms by up to 0.34 Å.", "Spin–orbit coupling takes the ground state's density of states at the Fermi level from 0.29 to 0.22 per eV per atom."]}, "run_times": {"this_property": ["HSE06 single point with band energies, 3 runs (20 atoms, 75 k-points, spin-polarised): from 12 min (bands at 13 k-points) to 15 min (bands at 7 k-points) on 32 vCPUs (Intel Xeon), summing to 42 min.", "PBEsol+U single point, 6 runs (20 atoms, 12 k-points, spin-polarised): 14 to 27 s each on 4 vCPUs (Intel Xeon), summing to 1.9 min.", "PBEsol+U search for the lowest filling of the orbitals (20 atoms, 12 k-points, spin-polarised, light settings): 81 s on 4 vCPUs (Intel Xeon).", "Together these used 23 vCPU-hours."]}}